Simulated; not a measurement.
{"film": "amorphous SiO₂ with one OH group to six Si", "guest": "Ta", "method": "Plane-wave PAW DFT in our DFT code, at Γ, in fixed periodic cells with one added atom of the guest. Many starts were proposed by a learned potential, and r²SCAN found every structure here, with a cutoff of 330 eV, coarse grids and a held total spin. Energies are single points at those structures, with a free spin and the program's search for lower electronic states, in r²SCAN, r²SCAN+rVV10 and PBEsol at 570 eV, and in HSE06 and DD-PBE0 at 510 eV. (The cutoffs are smooth, and the program's warnings quote their upper ends, 10% higher.) Another method may prefer another site, spin or path than r²SCAN's. DD-PBE0 is PBE0 with 1/ε∞ of exact exchange, here 0.47. A full shell with a wide gap was tested for a magnetic state only in r²SCAN. There is no spin–orbit coupling, and no thermal or zero-point term. A cell's highest filled and lowest empty Kohn–Sham levels are given where they lie at the guest, shifted for its images, which can put them outside the gap.", "cells": "The film is modelled by 5 periodic cells, with no surface, which were chosen from 12 for a low energy and a wide gap. Each was built from chosen groups, with no dangling bond, by Wooten, Winer and Weaire's bond switching on our own rough springs, at a chosen 2.15 g/cm³, so its chemistry is assumed, and a deposited film has more defects. The learned potential PET-MAD-S 1.6 then relaxed each, with or without a brief anneal, and kept whichever of 60 or more local disturbances lowered it, and r²SCAN+rVV10 relaxed it to zero stress. This record uses 3 of them.", "check_against_measurements": "We found no measured energy of solution or charge level to check these against. Ten ions' bonds in silica, two silicate glasses and As₂Se₃ were a mean of 3.7% from those in X-ray absorption, and mostly too long, which missed our mark of 3%. The measured ions have compensating charges nearby, which these lack, and six are in a glass of another composition.", "known_errors": "Cells scatter by a median 0.14 eV, and in 10 trials another seed's first search moved the stablest energy by a mean of 0.15 eV (each about 6% of a typical one), and at worst by 0.65 eV. In cells four times as large, 9 energies at charge +1 moved by a mean of 0.02 eV (about 1%), 16 at +2 by 0.10 eV (2%), and 10 at higher charges by 0.25 eV (5%), and at worst by 0.53 eV. About a tenth of charged sites have a potential that is centred away from the guest, and can be further off. VASP's r²SCAN, at the same structures, differed from 21 energies of solution by a mean of 0.04 eV (1.5%). A search twice as hard found a site over 0.1 eV lower for 16 of 81 charges, and ended that much higher for 3. Real films have rarer and deeper sites, and other defects, than a few small cells do, and their density may differ.", "film_alone": {"atoms_in_a_cell": {"Si": 36, "O": 75, "H": 6}, "density_g_per_cm3": 2.2, "r²SCAN_permittivity_at_Γ_as_a_median_of_three_cells": {"static": 3.94, "optical": 2.13}, "gap_at_Γ_eV": {"r²SCAN": 6.36, "r²SCAN+rVV10": 6.23, "PBEsol": 5.64, "HSE06": 7.5, "DD-PBE0": 10.59}}, "definitions": "An energy of solution is that of moving one atom from its own crystal (bcc Ta, relaxed in each semilocal method on a dense mesh), or from the vacuum, to the lowest site found in a cell. Any electrons go to or from the middle of that method's gap. A real contact sets another Fermi level, and each eV higher adds the charge × 1 eV, so a negative energy needn't mean that the metal dissolves. A charge is the whole cell's, and needn't be the guest's oxidation state. Its images are corrected by Kumagai and Oba's scheme. Charges from 0 to +3 were tried. A learned potential relaxed over 100 starts in a cell, in its voids and its bonds, and at each charge r²SCAN relaxed the lowest few and some others. The guest replaces no atom, so a slow reaction with the film could end lower. A charge has values only if r²SCAN leaves no loose electron, hole or spin in the film in at least half of the cells, though the film's own bonds may take up or give a pair of electrons. A level under 0 or over the gap lies in a band. Two of the film's atoms count as bonded up to 0.33 Å over their covalent radii's sum, unless both are Si, Ge, B or P and they share two or more N, O or C neighbours. A bond is listed as broken or made only if their distance also changes by over 0.5 Å, and a metal's contacts with metals, Si or Ge aren't listed.", "stablest_charge_at_mid-gap": {"r²SCAN": "+1", "r²SCAN+rVV10": "+1", "PBEsol": "+1", "HSE06": "+1", "DD-PBE0": "+1"}, "its_mean_energy_of_solution_eV": {"from_its_crystal": {"r²SCAN": -0.14, "r²SCAN+rVV10": -0.21, "PBEsol": 0.44}, "from_the_free_atom": {"r²SCAN": -8.06, "r²SCAN+rVV10": -8.52, "PBEsol": -8.49, "HSE06": -7.63, "DD-PBE0": -7.74}}, "references'_moments_μB": {"the_free_atom": 3.0}, "mean_charge_levels_over_the_valence_edge_eV": {"r²SCAN": {"+3/+1": 0.91, "+1/0": 3.98}, "r²SCAN+rVV10": {"+3/+1": 0.91, "+1/0": 3.96}, "PBEsol": {"+3/+1": 0.8, "+1/0": 3.82}, "HSE06": {"+3/+1": 1.86, "+1/0": 4.84}, "DD-PBE0": {"+3/+1": 3.68, "+1/0": 6.6}}, "methods_agree_on": {"the_stablest_charge": true, "the_sign_from_its_crystal": false, "the_sign_from_the_free_atom": true}, "by_charge": {"0": {"mean_from_its_crystal_eV": {"r²SCAN": 0.65, "r²SCAN+rVV10": 0.63, "PBEsol": 1.44}, "mean_from_the_free_atom_eV": {"r²SCAN": -7.27, "r²SCAN+rVV10": -7.67, "PBEsol": -7.49, "HSE06": -6.54, "DD-PBE0": -6.43}, "r²SCAN_lowest_sites": {"cell 1": {"from_its_crystal_eV": 0.64, "film's_bonds_changed": {"broken": {"Si–O": 1, "O–H": 2}, "made": {"Si–H": 1}}, "neighbours_Å": "H 1.77, O 1.89, O 1.97, O 1.99, O 2.26, O 2.34", "guest's_Bader_charge_e": 2.45, "cell's_moment_μB": 1.0, "guest's_Hirshfeld_moment_μB": 0.77, "highest_filled_level": {"over_the_film's_valence_edge_eV": 4.41, "share_on_the_guest": 0.59}, "lowest_empty_level": {"over_the_film's_valence_edge_eV": 6.08, "share_on_the_guest": 0.58}, "atoms_within_3.6_Å_of_the_guest_xyz": "H -0.28 1.41 -1.04; O 1.76 -0.15 -0.67; O -0.69 -1.79 -0.43; O -0.52 -0.48 1.86; O 0.39 1.82 1.29; O -2.27 0.54 0.04; H -2.31 1.52 0.12; Si 3.04 -1.00 -0.18; Si -2.05 -2.48 0.08; Si -0.05 3.23 0.57; Si -1.79 -1.06 2.61; Si 0.66 1.55 2.95; O 2.83 -1.34 1.41; O 1.51 0.22 3.20"}, "cell 2": {"from_its_crystal_eV": 0.33, "film's_bonds_changed": {"broken": {"Si–O": 2, "O–H": 3}, "made": {"Si–O": 2, "H–H": 1}}, "neighbours_Å": "H 1.75, O 1.92, O 1.92, O 1.95, O 2.49", "guest's_Bader_charge_e": 2.37, "cell's_moment_μB": 1.0, "guest's_Hirshfeld_moment_μB": 0.77, "highest_filled_level": {"over_the_film's_valence_edge_eV": 4.04, "share_on_the_guest": 0.61}, "lowest_empty_level": {"over_the_film's_valence_edge_eV": 5.67, "share_on_the_guest": 0.6}, "atoms_within_3.6_Å_of_the_guest_xyz": "H 1.40 -1.04 -0.14; O 1.19 1.47 0.32; O -0.91 -0.94 -1.41; O -0.99 -0.28 1.66; O -1.69 1.79 -0.39; Si -0.80 -0.29 -2.89; Si -0.20 -1.05 2.85; O 0.62 0.51 -2.93; Si 2.79 1.43 0.59; O 1.19 -0.24 3.17; O 0.24 -2.54 2.34; O 3.21 0.15 1.48; Si -2.65 1.65 -1.75"}, "cell 3": {"from_its_crystal_eV": 0.99, "film's_bonds_changed": {"broken": {"Si–O": 1, "O–H": 2}, "made": {"Si–O": 1}}, "neighbours_Å": "H 1.74, H 1.79, O 1.91, O 1.95, O 2.34", "guest's_Bader_charge_e": 2.25, "cell's_moment_μB": 1.0, "guest's_Hirshfeld_moment_μB": 0.81, "highest_filled_level": {"over_the_film's_valence_edge_eV": 4.48, "share_on_the_guest": 0.59}, "lowest_empty_level": {"over_the_film's_valence_edge_eV": 5.87, "share_on_the_guest": 0.54}, "atoms_within_3.6_Å_of_the_guest_xyz": "H -1.35 0.62 0.91; H -0.24 0.00 -1.78; O 1.09 -1.10 1.10; O 1.54 1.17 -0.25; O -1.50 -1.80 -0.12; H -1.18 -2.37 -0.85; O -0.61 2.95 -0.81; Si 2.68 -1.32 1.28; Si 2.41 1.55 -1.54; O -1.81 -1.49 2.37; O 1.84 -2.07 -1.89; Si -2.15 -2.53 1.21"}}}, "+1": {"mean_from_its_crystal_eV": {"r²SCAN": -0.14, "r²SCAN+rVV10": -0.21, "PBEsol": 0.44}, "mean_from_the_free_atom_eV": {"r²SCAN": -8.06, "r²SCAN+rVV10": -8.52, "PBEsol": -8.49, "HSE06": -7.63, "DD-PBE0": -7.74}, "r²SCAN_lowest_sites": {"cell 1": {"from_its_crystal_eV": -0.23, "charge_correction_in_that_eV": 0.44, "film's_bonds_changed": {"broken": {"Si–O": 1, "O–H": 2}, "made": {"Si–H": 1}}, "neighbours_Å": "H 1.77, O 1.83, O 1.87, O 1.90, O 2.26, O 2.26", "guest's_Bader_charge_e": 2.89, "cell's_moment_μB": 0, "highest_filled_level": {"over_the_film's_valence_edge_eV": -0.58, "share_on_the_guest": 0.05}, "lowest_empty_level": {"over_the_film's_valence_edge_eV": 3.76, "share_on_the_guest": 0.57}, "atoms_within_3.6_Å_of_the_guest_xyz": "H -0.22 1.34 -1.14; O 1.77 -0.18 -0.42; O -0.75 -1.60 -0.60; O -0.33 -0.48 1.81; O 0.42 1.85 1.22; O -2.18 0.58 0.01; H -2.21 1.56 0.07; Si -2.05 -2.42 0.03; Si -1.64 -1.00 2.60; Si 3.20 -0.95 -0.12; Si 0.03 3.33 0.55; Si 0.82 1.66 2.89; O -2.25 -2.13 1.61; O 1.69 0.32 3.06; O -1.52 3.25 0.03; Si -3.51 -0.14 -0.71"}, "cell 2": {"from_its_crystal_eV": -0.32, "charge_correction_in_that_eV": 0.41, "film's_bonds_changed": {"broken": {"Si–O": 2, "O–H": 3}, "made": {"Si–O": 2, "H–H": 1}}, "neighbours_Å": "H 1.75, O 1.83, O 1.87, O 1.89, O 2.22", "guest's_Bader_charge_e": 2.83, "cell's_moment_μB": 0, "highest_filled_level": {"over_the_film's_valence_edge_eV": -0.73, "share_on_the_guest": 0.07}, "lowest_empty_level": {"over_the_film's_valence_edge_eV": 3.71, "share_on_the_guest": 0.6}, "atoms_within_3.6_Å_of_the_guest_xyz": "H 1.31 -1.15 -0.09; O -0.69 -0.61 1.58; O 1.36 1.26 0.24; O -0.66 -0.87 -1.54; O -1.33 1.65 -0.67; Si 0.15 -1.33 2.83; Si -0.49 -0.40 -3.11; Si 3.02 1.23 0.39; O 0.93 0.35 -3.21; O 1.50 -0.43 3.01; O -1.00 2.70 1.78; Si -1.32 3.11 0.25; Si -2.36 1.52 -2.04"}, "cell 3": {"from_its_crystal_eV": 0.13, "charge_correction_in_that_eV": 0.43, "film's_bonds_changed": {"broken": {"Si–O": 1, "O–H": 2}, "made": {"Si–O": 1}}, "neighbours_Å": "H 1.73, H 1.75, O 1.84, O 1.85, O 2.19", "guest's_Bader_charge_e": 2.64, "cell's_moment_μB": 0, "highest_filled_level": {"over_the_film's_valence_edge_eV": -0.55, "share_on_the_guest": 0.12}, "lowest_empty_level": {"over_the_film's_valence_edge_eV": 3.78, "share_on_the_guest": 0.55}, "atoms_within_3.6_Å_of_the_guest_xyz": "H -0.98 1.09 0.92; H -0.26 -0.18 -1.72; O 1.35 1.15 -0.50; O 1.16 -1.01 1.04; O -1.37 -1.69 -0.26; H -1.15 -2.24 -1.05; O -1.68 -1.19 2.12; Si 2.79 -1.22 1.17; O 1.82 -1.93 -1.94; Si 2.32 1.66 -1.74; Si -2.10 -2.37 1.10; O -0.60 3.20 -0.94"}}}, "+2": {"mean_from_its_crystal_eV": {"r²SCAN": 2.59, "r²SCAN+rVV10": 2.46, "PBEsol": 3.15}, "mean_from_the_free_atom_eV": {"r²SCAN": -5.33, "r²SCAN+rVV10": -5.84, "PBEsol": -5.78, "HSE06": -5.38, "DD-PBE0": -6.01}, "r²SCAN_lowest_sites": {"cell 1": {"from_its_crystal_eV": 2.34, "charge_correction_in_that_eV": 1.62, "film's_bonds_changed": {"broken": {"O–H": 1}}, "neighbours_Å": "H 1.74, O 1.82, O 2.11, O 2.14, O 2.18, O 2.50", "guest's_Bader_charge_e": 2.4, "cell's_moment_μB": 1.0, "guest's_Hirshfeld_moment_μB": 0.83, "highest_filled_level": {"over_the_film's_valence_edge_eV": 0.94, "share_on_the_guest": 0.66}, "lowest_empty_level": {"over_the_film's_valence_edge_eV": 2.49, "share_on_the_guest": 0.59}, "atoms_within_3.6_Å_of_the_guest_xyz": "H -0.03 0.51 -1.66; O -0.60 -1.72 -0.08; O 2.08 0.12 -0.35; O -2.04 0.59 0.31; O 0.35 1.64 1.39; O -0.24 -0.52 2.44; H 2.29 0.53 -1.20; H -2.13 1.55 0.50; Si 0.41 0.90 2.91; Si -1.96 -2.51 0.49; Si 0.06 3.26 0.97; Si -3.42 -0.16 -0.34; Si 3.31 -0.95 0.21; O -1.49 3.23 0.44; O 2.90 -1.17 1.76"}, "cell 2": {"from_its_crystal_eV": 2.58, "charge_correction_in_that_eV": 1.49, "film's_bonds_changed": {"broken": {"Si–O": 1, "O–H": 1}, "made": {"Si–O": 1}}, "neighbours_Å": "H 1.74, O 1.84, O 1.88, O 2.29, O 2.39", "guest's_Bader_charge_e": 2.39, "cell's_moment_μB": 1.0, "guest's_Hirshfeld_moment_μB": 0.83, "highest_filled_level": {"over_the_film's_valence_edge_eV": 1.52, "share_on_the_guest": 0.65}, "lowest_empty_level": {"over_the_film's_valence_edge_eV": 3.22, "share_on_the_guest": 0.61}, "atoms_within_3.6_Å_of_the_guest_xyz": "H 0.99 -0.69 1.24; O -1.03 1.30 0.80; O 0.91 1.18 -1.14; O 1.22 -1.55 -1.16; O -1.69 -1.34 1.04; H 1.95 -1.95 -0.66; O -2.87 -0.50 -1.06; Si 2.15 1.45 -2.17; Si -2.09 2.52 1.02; Si 1.43 -1.30 -2.83; Si -3.20 -1.29 0.31; O -0.10 -1.23 -3.28; Si -1.46 -1.94 2.58"}, "cell 3": {"from_its_crystal_eV": 2.86, "charge_correction_in_that_eV": 1.71, "film's_bonds_changed": {"broken": {"O–H": 1}}, "neighbours_Å": "H 1.73, O 1.82, O 2.13, O 2.23, O 2.29, O 2.52", "guest's_Bader_charge_e": 2.39, "cell's_moment_μB": 1.0, "guest's_Hirshfeld_moment_μB": 0.86, "highest_filled_level": {"over_the_film's_valence_edge_eV": 0.8, "share_on_the_guest": 0.69}, "lowest_empty_level": {"over_the_film's_valence_edge_eV": 2.68, "share_on_the_guest": 0.64}, "atoms_within_3.6_Å_of_the_guest_xyz": "H -0.41 0.10 -1.68; O 1.73 -0.58 0.05; O 0.56 2.03 -0.34; O -0.70 0.68 2.00; O -1.94 -1.20 -0.19; O -2.20 1.23 0.12; H -0.16 2.52 -0.78; Si -2.99 0.02 -0.74; Si -2.17 1.49 1.76; O -0.73 -3.10 1.02; Si 0.49 1.08 3.18; O 1.79 1.62 2.41; Si 3.23 -1.18 0.45; Si 2.09 2.66 -0.86; H -2.09 -0.01 -2.80; Si -2.12 -2.83 0.23"}}}, "+3": {"mean_from_its_crystal_eV": {"r²SCAN": 4.4, "r²SCAN+rVV10": 4.2, "PBEsol": 4.47}, "mean_from_the_free_atom_eV": {"r²SCAN": -3.52, "r²SCAN+rVV10": -4.1, "PBEsol": -4.46, "HSE06": -3.83, "DD-PBE0": -4.5}, "r²SCAN_lowest_sites": {"cell 1": {"from_its_crystal_eV": 4.55, "charge_correction_in_that_eV": 3.35, "film's_bonds_changed": {"broken": {"Si–O": 1, "O–H": 2}, "made": {"Si–O": 1, "O–H": 1}}, "neighbours_Å": "H 1.75, O 1.80, O 1.88, O 2.14, O 2.25, O 2.27, O 2.85", "guest's_Bader_charge_e": 2.81, "cell's_moment_μB": 0, "lowest_empty_level": {"over_the_film's_valence_edge_eV": 1.52, "share_on_the_guest": 0.59}, "atoms_within_3.6_Å_of_the_guest_xyz": "H 0.41 0.71 1.54; O 0.06 -1.70 0.58; O -1.43 0.08 -1.22; O 1.45 1.54 -0.34; O 1.36 -0.46 -1.72; O -1.78 0.71 1.23; O -0.72 2.76 0.10; Si 2.24 0.98 -1.74; Si -1.90 -1.15 -2.23; Si 0.88 3.02 0.27; Si -2.14 2.28 0.76; Si -0.15 -3.27 1.14; O -0.57 -1.60 -3.05; Si 1.01 -1.63 -2.98"}, "cell 2": {"from_its_crystal_eV": 4.08, "charge_correction_in_that_eV": 3.41, "film's_bonds_changed": {"broken": {"Si–O": 1, "O–H": 1}, "made": {"Si–O": 1}}, "neighbours_Å": "H 1.72, O 1.80, O 1.84, O 2.27, O 2.27, O 2.33, O 2.90", "guest's_Bader_charge_e": 2.8, "cell's_moment_μB": 0, "lowest_empty_level": {"over_the_film's_valence_edge_eV": 1.67, "share_on_the_guest": 0.61}, "atoms_within_3.6_Å_of_the_guest_xyz": "H 1.01 -0.31 1.36; O -0.73 1.38 0.90; O 1.17 1.15 -0.83; O -2.09 -0.58 -0.67; O 1.49 -1.56 -0.71; O -1.25 -1.31 1.46; H 2.20 -1.87 -0.12; O 0.23 -1.05 -2.70; Si -2.74 -1.30 0.71; Si 1.81 -1.29 -2.37; Si 2.54 1.45 -1.74; Si -1.66 2.68 1.37"}, "cell 3": {"from_its_crystal_eV": 4.56, "charge_correction_in_that_eV": 3.69, "film's_bonds_changed": {"broken": {"O–H": 2}, "made": {"O–H": 1}}, "neighbours_Å": "H 1.73, O 1.83, O 1.83, O 2.09, O 2.35, O 2.52", "guest's_Bader_charge_e": 2.82, "cell's_moment_μB": 0, "lowest_empty_level": {"over_the_film's_valence_edge_eV": 0.9, "share_on_the_guest": 0.62}, "atoms_within_3.6_Å_of_the_guest_xyz": "H -0.49 -0.06 -1.65; O 0.68 1.64 -0.41; O 1.61 -0.88 0.00; O -0.70 0.56 1.89; O -1.93 -1.31 -0.22; O -2.26 1.10 0.07; Si -2.23 1.38 1.70; Si -3.04 -0.12 -0.77; O 1.79 1.47 2.37; Si 0.50 0.94 3.15; Si 2.02 2.50 -0.85; Si 3.17 -1.38 0.39; O -0.79 -3.22 1.04; H -2.16 -0.13 -2.86"}}}}, "doubts": ["Some of these results are doubtful; see the notes after them."], "notes_on_the_results": {"doubts": ["At charge +1 in cell 3, the film ends 0.08 eV lower in r²SCAN once the guest is taken out again, and that gain isn't counted.", "At charge +2 in cell 3, the film ends 0.06 eV lower in r²SCAN once the guest is taken out again, and that gain isn't counted."]}, "run_times": ["the guest's starting places, by geometry alone, 3 runs: 9 to 13 s each on 4 vCPUs (AMD EPYC 9755).", "relaxations with a learned potential, and not DFT, 24 runs (118 atoms): 5 to 31 s each on one shared H100.", "relaxations at each charge, in r²SCAN at the searches' cutoff, in our DFT code, 3 runs (118 atoms): 184 to 230 s each on one H100.", "relaxations at each charge, in r²SCAN at the searches' cutoff, in our DFT code, 4 runs (118 atoms): 970 to 2,689 s each on 4 vCPUs (AMD EPYC 9755).", "single points in r²SCAN, then r²SCAN+rVV10, then PBEsol, with the search for lower states, in our DFT code, 15 runs (117 to 118 atoms): 43 to 718 s each on 8 vCPUs (AMD EPYC, AMD EPYC 9755, Intel Xeon).", "single points in HSE06, then DD-PBE0, with the search for lower states, in our DFT code, 3 runs (117 atoms): 13 to 15 s each on one H200.", "single points in HSE06, then DD-PBE0, with the search for lower states, in our DFT code, 12 runs (118 atoms): 30 to 50 s each on one H100.", "relaxations of the film with the guest taken out, in r²SCAN at the searches' cutoff, in our DFT code, 3 runs (117 atoms): 767 to 1,249 s each on 4 vCPUs (AMD EPYC 9755).", "single points in r²SCAN, with the search for lower states, in our DFT code, 3 runs (117 atoms): 209 to 480 s each on 8 vCPUs (AMD EPYC 9755).", "the free atom in r²SCAN, in our DFT code (1 atoms): 185 s on 8 vCPUs (Intel Xeon).", "the free atom in r²SCAN+rVV10, in our DFT code (1 atoms): 312 s on 8 vCPUs (Intel Xeon).", "the free atom in PBEsol, in our DFT code (1 atoms): 91 s on 8 vCPUs (AMD EPYC).", "the free atom in HSE06, in our DFT code (1 atoms): 146 s on 8 vCPUs (AMD EPYC).", "the free atom in DD-PBE0, in our DFT code (1 atoms): 393 s on 8 vCPUs (AMD EPYC 9755).", "the guest's own crystal, relaxed in r²SCAN, in our DFT code (1 atoms): 25 s on 8 vCPUs (Intel Xeon).", "the guest's own crystal, relaxed in r²SCAN+rVV10, in our DFT code (1 atoms): 25 s on 8 vCPUs (Intel Xeon).", "the guest's own crystal, relaxed in PBEsol, in our DFT code (1 atoms): 19 s on 8 vCPUs (AMD EPYC)."]}